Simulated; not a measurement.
{"material": "amorphous In₈₈Si₆Zn₆ oxide", "nominal_atomic_percent": {"In": 35.2, "O": 60.0, "Si": 2.4, "Zn": 2.4}, "how_its_cells_were_made": "The learned potential PET-MAD-S 1.6 cooled 6 melts of about 101 atoms (starting temperature 3000 to 3500 K) at 65 to 210 K/ps, with its pressure corrected to DFT's, to 45% of their starting temperature, and then to 300 K in a few ps. VASP, in r²SCAN+rVV10 without spin, then relaxed each glass's atoms and volume at 0 K. Springs kept the hot anions from pairing. So fast a quench leaves more disorder than a real glass has, and the composition may really crystallise or unmix.", "cell": "Number 4 of 6. One cell's values scatter about the glass's.", "atoms_in_the_cell": {"In": 36, "O": 62, "Si": 3, "Zn": 2}, "structure": {"method": "A learned potential's quench, last relaxed in r²SCAN+rVV10 by our DFT code.", "cubic_cell_side_angstrom": 11.098, "positions_angstrom": {"In": [[6.36, 3.49, 7.85], [9.15, 3.41, 5.26], [2.36, 5.83, 1.11], [0.5, 10.02, 9.0], [9.23, 6.41, 4.15], [6.09, 5.54, 4.79], [4.71, 3.51, 10.96], [8.75, 6.52, 7.47], [2.24, 9.21, 1.01], [2.05, 2.71, 2.11], [6.0, 0.35, 8.6], [0.51, 4.7, 6.96], [7.58, 3.71, 2.31], [3.81, 8.26, 3.78], [3.04, 0.49, 10.41], [1.32, 1.69, 7.18], [0.43, 6.72, 9.59], [0.3, 8.29, 3.29], [10.3, 0.94, 0.44], [10.68, 4.53, 1.75], [4.8, 0.97, 2.73], [6.48, 8.48, 6.28], [6.94, 1.26, 0.23], [8.8, 4.1, 9.83], [9.34, 1.41, 8.17], [8.03, 9.95, 2.99], [9.76, 9.6, 5.85], [8.44, 9.34, 9.15], [3.5, 5.2, 7.67], [5.94, 9.25, 0.63], [8.81, 7.06, 0.71], [7.11, 0.91, 5.76], [4.11, 2.52, 5.61], [3.44, 10.14, 6.8], [2.04, 0.24, 3.95], [1.1, 3.46, 10.09]], "O": [[9.7, 10.96, 9.83], [7.67, 6.78, 5.59], [7.16, 3.85, 4.4], [2.5, 3.43, 6.69], [1.13, 8.09, 7.95], [9.81, 7.93, 10.2], [7.55, 10.02, 5.08], [3.22, 2.14, 3.72], [1.91, 1.76, 9.18], [8.7, 4.96, 0.63], [7.13, 7.86, 8.24], [8.03, 2.58, 6.82], [7.47, 5.16, 8.55], [7.43, 2.36, 9.48], [8.58, 2.18, 1.07], [4.47, 5.48, 1.05], [1.5, 4.66, 2.64], [5.05, 4.46, 6.29], [5.85, 2.74, 1.45], [4.97, 1.36, 10.22], [6.45, 6.92, 0.04], [10.29, 6.74, 2.28], [10.16, 5.45, 8.57], [1.08, 10.6, 10.93], [2.06, 7.54, 10.77], [5.37, 1.73, 7.19], [1.68, 5.04, 8.76], [1.96, 6.14, 6.31], [3.89, 10.3, 3.72], [10.97, 10.76, 4.7], [0.48, 1.72, 3.43], [5.4, 10.0, 7.16], [9.89, 5.37, 5.86], [1.2, 9.97, 2.59], [2.75, 3.69, 0.3], [4.94, 4.42, 9.15], [6.87, 10.38, 10.2], [6.68, 5.79, 2.55], [0.2, 7.88, 5.39], [4.0, 9.56, 11.01], [9.56, 8.53, 7.53], [2.61, 8.63, 5.7], [4.29, 7.04, 8.39], [2.65, 0.69, 5.94], [10.97, 0.09, 7.41], [10.75, 2.82, 6.63], [5.66, 1.51, 4.51], [9.0, 1.43, 4.44], [7.87, 8.75, 1.35], [5.13, 7.37, 5.06], [7.91, 11.04, 7.61], [2.26, 7.53, 2.54], [10.27, 2.67, 9.56], [9.36, 8.55, 3.94], [9.72, 0.02, 2.35], [5.1, 7.87, 2.07], [0.31, 2.62, 0.88], [0.48, 5.32, 0.05], [3.11, 0.92, 1.39], [6.41, 10.97, 1.88], [2.72, 10.13, 8.73], [9.4, 4.36, 3.34]], "Si": [[1.46, 7.67, 6.38], [10.3, 0.78, 3.7], [5.68, 6.48, 1.44]], "Zn": [[5.98, 6.44, 9.19], [3.4, 8.32, 9.45]]}}, "density": {"method": "The volume that VASP's r²SCAN+rVV10 gave after the learned potential's quench.", "known_error": "It was 4% from the measured density (root mean square) in 45 oxide glasses and dense films.", "g_per_cm3": 6.49}, "thermal_conductivity": {"method": "Calculated by the harmonic theory of Allen and Feldman, in r²SCAN+rVV10 without spin, by our plane-wave PAW DFT code. That relaxed the cell's atoms again at its volume, to 0.003 eV/Å, and found its force constants by perturbation theory, at 500 eV and Γ. They were interpolated to 4×4×4 wavevectors, with the long-ranged forces of the Born charges. A mode's diffusivity sums its couplings to the others by the heat flux, and we gave that sum's delta function a Gaussian's standard deviation of 0.98 meV, which is four spacings of the lower half of the modes. The modes have Bose–Einstein statistics, and the structure is frozen at every temperature. Anharmonicity, the long free paths of sound waves, any electrons' heat and a film's interfaces are left out.", "known_error": "It usually reads low, and it failed its check on films. For about 55 bulk oxide glasses at room temperature, it gave a median 0.8 of the measured value, and 0.65 to 1.1 for eight in ten. About a quarter of those were measured as diffusivities, which we multiplied by our own heat capacities. For 19 oxide and nitride films the median was 0.8 too, but that range was 0.5 to 1.6, and it predicted the changes between one laboratory's films no better than assuming none. In–Zn and In–Ga–Zn oxides read 0.45 to 0.75, and no oxide of Hf or Zr could be checked. Other temperatures are nearly unchecked, and the cold values can be much lower still, as Si₃N₄'s was at 100 K.", "cautions": ["Some of these results are doubtful; see the notes after them."], "at_300_k_w_per_m_k": 0.776, "along_x_y_and_z_at_300_k_w_per_m_k": [0.797, 0.793, 0.737], "by_temperature_w_per_m_k": {"100 K": 0.444, "150 K": 0.582, "200 K": 0.673, "250 K": 0.734, "300 K": 0.776, "400 K": 0.825, "500 K": 0.851, "600 K": 0.866}, "notes_on_the_results": {"cautions": ["In this cell, the Bragg reflections are near or over our limit for a glass, so there may be some crystalline order."]}}, "dielectric_response": {"method": "Perturbation theory in r²SCAN+rVV10 by our DFT code, on a shifted 2×2×2 mesh, with the ions' part from the harmonic modes at Γ. One soft mode can dominate that part in a cell.", "known_error": "These weren't themselves checked against measurements. In 356 oxide cells both constants were a median 2% above those of a method in VASP, whose static constant erred by about 25% against measured oxides. That one was 1.6 to 1.8 times too high for five of nine films with much La or Zr, and only 0.4 to 0.6 of the four highest measured constants, those of Nb₂O₅, SrTa₂O₆, LaLuO₃ and a bismuth borate.", "electronic_dielectric_constant": 4.3, "static_dielectric_constant": 15.4, "mean_born_charges_e": {"In": 3.24, "O": -2.11, "Si": 3.21, "Zn": 2.17}}, "notes_on_the_results": {"remarks": ["1 of the 6 melts showed Bragg peaks at first, and ended amorphous only when cooled again, faster."]}, "run_times": ["r²SCAN+rVV10 relaxation, perturbation theory with a field and Allen–Feldman sums in our DFT code (103 atoms): 738 s on 16 vCPUs (AMD EPYC)."]}